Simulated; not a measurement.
{"formula": "La3CO2", "space_group": "P-3m1", "property": "optical response and colour of a metal", "method": {"name": "r²SCAN", "program": "dft", "known_error": "In our tests on 21 metals, its reflectance near 633 nm missed the measured one by 4 percentage points in the median, but by 19 to 28 in copper, TiN and AuAl₂, and in an earlier test by 38 in VN."}, "notes": ["The spectrum is that of independent particles, without local fields or spin–orbit coupling. The free electrons' damping isn't calculated, but taken as 0.1 eV. The transitions between bands are smeared by 0.1 eV, and their lifetimes, which would smooth peaks and dips, are left out.", "A reflectance is a flat surface's at normal incidence, and the colour is that of its mirror reflection in daylight. They and ε are means over polarisations. The film is free-standing and has that mean ε, and the sunlight is AM1.5G. The sphere is far smaller than the wavelength, and a value for a range is a mean over photon energy. The dip is the lowest clear local minimum from 390 to 750 nm, and its place is only rough.", "r²SCAN misplaces the f levels of La, so the transitions from or to them are unreliable.", "The lowest plasmon is taken as the first energy at which ε₁ rises through zero with an ε₂ under 2, or under 5 if that zero is sharp. The strongest peak of energy loss can lie far higher. Over 8 eV ε₁ often grazes zero, so the plasmon can be many eV wide, and another zero could have counted. Its energy hasn't been tested against measurement."], "values": {"unscreened_plasma_energy_of_free_electrons_eV": 3.61, "least_unscreened_plasma_energy_over_polarisations_eV": 3.01, "polarisation_of_plasmon_and_onset": "across c", "lowest_plasmon_eV": 10.91, "interband_onset_eV": null, "reflectance_percent": {"450 nm": 17, "550 nm": 20, "633 nm": 20, "650 nm": 19}, "permittivity_at_633_nm": {"ε1": 3.1, "ε2": 3.7}, "dip_in_reflectance": {"wavelength_nm": 480, "reflectance_percent": 16}, "interband_ε2": {"0.5 eV": 28, "0.75 eV": 11, "1 eV": 3.5, "1.25 eV": 3.2, "1.5 eV": 3.2, "2 eV": 3.6, "3 eV": 3.4, "5 eV": 4.6}, "colour_CIELAB": {"L*": 51, "a*": 0, "b*": 4, "C*": 4}, "sunlight_absorbed_by_an_opaque_piece_percent": 64, "daylight_through_a_10_nm_film_percent": 67, "width_of_hyperbolic_range_eV": 0.0, "absorption_of_a_small_sphere_in_water_um2_per_um3": {"400 to 700 nm": 14, "700 to 1350 nm": 21}, "mean_interband_ε2_from_800_to_2500_nm": 8.2}, "structure": {"cell": {"a": 3.767, "c": 9.116}, "sites": [["La", "1a", 0, 0, 0], ["La", "2d", "1/3", "2/3", 0.3389], ["C", "1b", 0, 0, 0.5], ["O", "2d", "1/3", "2/3", 0.8631]], "relaxed_in": "r²SCAN", "starting_structure": "a calculated one from the Open Quantum Materials Database"}, "ground_state": {"method": "r²SCAN", "program": "dft", "energy_above_hull_meV_per_atom": 37, "magnetic_order": "none"}, "notes_on_the_results": {"notes": ["The free electrons' plasma energy is 3.61 eV (3.9 across c and 3.0 along c). The plasmon is given for light polarised across c, where the crystal conducts best. That polarisation's ε₁ first rises through zero at 1.41 eV, but with an ε₂ of 3.3 that is too damped to count as a plasmon. With such a loss a zero counts only if its width is under a fifth of its energy, and this one's width is 0.65 eV. The lowest zero that is sharp, or has little loss, is the plasmon at 10.91 eV.", "Up to 8 eV, the mean ε₂ of the transitions between bands has 5 peaks, of which the lowest in energy and the most prominent are 29 at 0.5 eV, 6.3 at 3.9 eV, 7.4 at 5.5 eV and 6.3 at 6.5 eV. For light polarised across c, the ε₂ of the transitions between bands is already over 1 at 0.3 eV, the lowest energy that is looked at, so no onset is given. A clear window, in which it stays under 1 just above the plasmon, is looked for only where the plasmon lies under 5 eV.", "Between 0.5 and 5 eV, a small sphere of it in water absorbs with its most prominent peak at 1.32 eV, where its cross-section for each volume is 29 μm² per μm³ and ε is −4.2 + 4.2i for the polarisation that absorbs most. The sphere's plasmon needs ε₁ near −3.5 and a small ε₂.", "From 1.41 eV to 1.70 eV, ε₁ is negative for one polarisation and positive for another, and that is the widest of several such stretches. But to count as hyperbolic it has to be larger in size than ε₂ in both, and no such range is 0.05 eV wide. Within that stretch it comes nearest at 1.51 eV, where ε is 0.95 + 3.2i across c and −1.3 + 4.4i along c.", "The remaining notes are on the crystal's structure and ground state.", "The crystal lies 37 meV per atom above another structure of this formula, one built by analogy with a form of Pr₃CO₂, in space group Fddd."]}, "run_times": {"this_property": ["r²SCAN single point with independent-particle optics (6 atoms, 576 k-points, 95 bands, k·p interpolation between the k-points): 1.7 min on 4 vCPUs (Intel Xeon)."]}}